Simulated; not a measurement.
{"formula": "NaGaCl4", "space_group": "P2_12_12_1", "property": "refractive index and optical absorption", "method": {"name": "r²SCAN+rVV10 by independent particles, moved to HSE06's gap, without excitons, local fields, phonons or spin–orbit coupling", "program": "dft", "known_error": "In our tests on 54 crystals with direct gaps over 1.2 eV, it missed the refractive index measured below the gap by 3% on average, while Abbe numbers were about a quarter too high, and absorption near the edge was often only half the measured."}, "notes": ["The onsets rest on HSE06's gap, which is too narrow in such halides, and leave out excitons, which lower a real edge and so take back part of that error. In our tests on five, that gap lay from 1.5 eV under the measured edge of absorption to 0.3 above it.", "The remaining notes are on the crystal's structure and ground state.", "The gap of a halide in r²SCAN+rVV10 is typically 25 to 35% too narrow, by our tests."], "structure": {"cell": {"a": 6.125, "b": 9.675, "c": 10.06}, "sites": [["Na", "4a", 0.0594, 0.0373, 0.3684], ["Ga", "4a", 0.0339, 0.7369, 0.7128], ["Cl", "4a", 0.1371, 0.5586, 0.5966], ["Cl", "4a", 0.1722, 0.7293, 0.913], ["Cl", "4a", 0.1751, 0.9246, 0.6245], ["Cl", "4a", 0.1769, 0.7568, 0.2844]], "relaxed_in": "r²SCAN+rVV10", "starting_structure": "a calculated one from the Materials Project"}, "values": {"refractive_index_at_long_wavelengths": 1.69, "electronic_permittivity": 2.86, "refractive_index_at_589_nm": 1.71, "refractive_index_at_589_nm_by_polarisation": {"along a": 1.72, "along b": 1.71, "along c": 1.71}, "birefringence_at_long_wavelengths": 0.013, "birefringence_at_589_nm": 0.014, "abbe_number": 44, "onset_of_direct_absorption_at_1_per_μm_eV": 5.92, "onset_above_band_gap_eV": 0.03, "onset_of_direct_absorption_at_10_per_μm_eV": 6.49, "direct_absorption_at_589_nm_per_μm": 0, "efficiency_of_an_ideal_solar_cell_0.5_μm_thick_by_direct_absorption_percent": 0.0}, "ground_state": {"method": "r²SCAN+rVV10", "program": "dft", "energy_above_hull_meV_per_atom": 0, "magnetic_order": "none"}, "notes_on_the_results": {"notes": ["Every transition is moved up by 0.88 eV, which makes the least direct gap 5.89 eV, as in HSE06. That is also its band gap.", "The transition across r²SCAN+rVV10's least direct gap, at Γ, is allowed: its Kane energy 2|p|²/m is 4.18 eV, as a mean over polarisations (3.3 along a, 4.3 along b and 4.9 along c). That is summed over the 3 transitions within about 0.03 eV of the lowest.", "The polarisations' onsets lie close together: their spread, from where one reaches 1 per μm to where all do, is 0.03 eV.", "Up to 13 eV, the mean ε₂, smoothed, has peaks of 1.7 at 7.2 eV and 5.3 at 9.4 eV."]}, "run_times": {"this_property": ["HSE06 single point with band energies (24 atoms, 12 k-points, bands at 6 k-points): 54 s on 16 vCPUs (Intel Xeon).", "r²SCAN+rVV10 single point with independent-particle optics, 2 runs (24 atoms, 45 k-points): 27 s (1 k-point for the optics, 62 empty bands) and 3.0 min (109 empty bands) on 16 vCPUs (AMD EPYC).", "Together these used 69 vCPU-minutes."]}}